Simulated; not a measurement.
{"formula": "CuMn2O4", "space_group": "Imma", "property": "Bader charges", "method": {"name": "r²SCAN+U (U = 3 eV on Cu and 1.7 eV on Mn), with Bader's analysis of the density", "program": "our DFT code", "known_error": "In our tests on over 100 crystals, our DFT code's and VASP's mean charges of an element differed by 0.01 e in the median, and by about 0.3 e at most, in perchlorates, where our DFT code's match a calculation with all the electrons."}, "notes": ["Sites are numbered by element in the order of the structure's list, and are given only where an element's atoms differ by 0.05 e or more.", "A Bader charge is not an oxidation state: in a salt it's usually smaller, and in an alloy it also counts how the atoms share the space.", "Our own script averages the atoms' charges, and gives any maximum of the density on a bond between two like atoms of a non-metal or metalloid to those atoms.", "Electrons between the atoms, as in an electride, count as an atom's unless the density has a maximum there.", "The remaining notes are on the crystal's structure and ground state.", "r²SCAN+U can choose the wrong magnetic order, or give one to a crystal that really has none."], "caution": "The crystal's structure or ground state is in some doubt; see the notes after the results.", "values": {"mean_charges_e": {"Cu": 0.87, "Mn": 1.87, "O": -1.16}, "charges_of_unlike_sites_e": {"Mn1": 1.8, "Mn2": 1.95}, "mean_basin_volumes_Å3": {"Cu": 12.5, "Mn": 7.5, "O": 11.5}}, "structure": {"cell": {"a": 5.763, "b": 5.794, "c": 8.816}, "sites": [["Cu", "4e", 0, 0.25, 0.6164], ["Mn", "4a", 0, 0, 0], ["Mn", "4c", 0.25, 0.25, 0.25], ["O", "8h", 0, 0.0301, 0.2496], ["O", "8i", 0.2241, 0.25, 0.0286]], "relaxed_in": "r²SCAN+U (U = 3 eV on Cu and 1.7 eV on Mn)", "starting_structure": "a calculated one from the Materials Project"}, "ground_state": {"method": "r²SCAN+U", "program": "our DFT code", "energy_above_hull_meV_per_atom": 25, "magnetic_order": "ferromagnetic", "kind_of_order_is_decided_in_this_method": false}, "notes_on_the_results": {"notes": ["The remaining notes are on the crystal's structure and ground state.", "The crystal's relaxation began in space group C2/m with 14 atoms in the primitive cell, and ended within 0.03 Å of the higher symmetry of space group Imma.", "The gap depends on the magnetic order: on the k-points of the final runs in r²SCAN+U, an order with opposed spins at +8.1 meV per Mn has a gap of about 0.7 eV, where the given order has none.", "The crystal comes out as a metal with its U, which suits insulators: a U favours moments, and an order of charges or orbitals that would open a gap can be missed."]}, "run_times": {"this_property": ["Our DFT code, r²SCAN+U single point with Bader charges (14 atoms, 576 k-points, spin-polarised): 64 s on 16 vCPUs (AMD EPYC)."]}}